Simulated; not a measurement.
{"formula": "FrCrN2", "space_group": "Fd-3m", "property": "relaxed structure and formation energy", "method": {"name": "r²SCAN", "program": "dft", "known_error": "On magnetic metals in our tests, it missed measured formation enthalpies by 0.08 eV per atom and volumes by 2% on average."}, "notes": ["DFT took every step of the relaxation. No distortion of lower symmetry was looked for, except any that an order of spins or orbitals brings, so the crystal may be unstable against one.", "The values with spin–orbit coupling rest on a further run, with no atom moved and the spins started along c. All the others leave it out.", "The hull is built from a list of measured and predicted phases of these elements, in the same method. Most of those were relaxed by a learned potential and then loosely by DFT, which in a few left the potential's cell as it was.", "The states at the Fermi level are averaged over about 0.1 eV.", "Our list of phases has no other structure of this formula, so none was compared.", "Nearly all the compounds of Fr from which the hull is built are copies of like elements' compounds, so a missing competing phase is likelier than usual.", "Francium has no stable isotope, so this crystal is radioactive.", "r²SCAN can give a metal moments that are too large, or that the real one lacks, and can choose the wrong order."], "caution": "Some of these results are doubtful; see the notes after them.", "values": {"formation_energy_eV_per_atom": -0.487, "energy_above_hull_meV_per_atom": 3, "band_gap_eV": 0.0, "states_at_fermi_level_per_eV_per_atom": 0.24, "unenhanced_sommerfeld_coefficient_mJ_per_K2_per_mol_of_atoms": 0.56, "density_g_per_cm3": 7.13, "volume_Å3_per_atom": 17.64, "magnetic_order": "ferromagnetic", "kind_of_order_is_decided_in_this_method": true, "net_moment_μB_per_formula_unit": 1.0, "formation_energy_with_spin_orbit_eV_per_atom": -0.489, "band_gap_with_spin_orbit_eV": 0.0, "states_at_fermi_level_with_spin_orbit_per_eV_per_atom": 0.25, "dimensions_of_bonding": 3, "is_polar": false, "nearest_neighbours_Å": {"Cr–N": 1.79, "Fr–N": 3.43}, "neighbours": {"Fr": "12 N at 3.43 Å", "Cr": "4 N at 1.79 Å [CrN₄ tetrahedron]", "N": "2 Cr at 1.79 Å (180° apart) and 6 Fr at 3.43 Å"}, "shortest_distances_of_other_pairs_Å": {"Fr–Fr": 3.58, "Fr–Cr": 3.58, "Cr–Cr": 3.58}, "lowest_mixture_of_other_formulas": [{"formula": "CrN", "space_group": "Fm-3m", "share_of_atoms": 0.5, "formation_energy_eV_per_atom": -0.862, "structure_is_from": "the Materials Project"}, {"formula": "FrN2", "space_group": "Cmcm", "share_of_atoms": 0.375, "formation_energy_eV_per_atom": -0.155, "structure_is_by_analogy": true}, {"formula": "Fr", "share_of_atoms": 0.125}], "energy_above_that_mixture_meV_per_atom": 3}, "structure": {"origin_choice": 2, "cell": {"a": 8.264}, "sites": [["Fr", "8a", 0.125, 0.125, 0.125], ["Cr", "8b", 0.375, 0.375, 0.375], ["N", "16d", 0.5, 0.5, 0.5]], "relaxed_in": "r²SCAN", "before_relaxation": {"source": "a guess, made by putting other elements into another crystal's structure, with its cell estimated from like compounds, by learned potentials and a fit to DFT's volumes", "space_group": "Fd-3m", "origin_choice": 2, "cell": {"a": 8.309}, "sites": [["Fr", "8a", 0.125, 0.125, 0.125], ["Cr", "8b", 0.375, 0.375, 0.375], ["N", "16d", 0.5, 0.5, 0.5]]}}, "notes_on_the_results": {"notes": ["Through its 4 N, Cr shares corners with 4 Cr (Cr–N–Cr 180°). That count leaves out Fr.", "The formation energy is relative to bcc Fr (a calculated form, as the solid has never been made), antiferromagnetic bcc Cr and N₂ molecules.", "The relaxed crystal is itself among the listed phases, one built by analogy with a form of CsVN₂.", "The Cr ions lie on a symmetry axis and, by a rough count from the net moment, may have their d level partly filled, and no run started from a Jahn–Teller distortion that alternates from ion to ion. So r²SCAN could have missed a gap that needs such a distortion, or an order of the orbitals or charges.", "Its electrons could fill whole bands, but these overlap the next by at least 1.05 eV."]}, "run_times": {"relaxation_and_ground_state": ["r²SCAN single point, 11 runs (8 atoms): from 6 s (7×7×7 k-mesh, light settings) to 51 s (9×9×9 k-mesh, spin-polarised) on 4 vCPUs (Intel Xeon), summing to 5.0 min.", "r²SCAN single point, 9 runs (spin-polarised): from 26 s (16 atoms, 256 k-points, light settings) to 2.5 min (16 atoms, 216 k-points, light settings) on 16 vCPUs, summing to 8.3 min.", "r²SCAN relaxation, 4 runs (spin-polarised): from 17 s (8 atoms, 7×7×7 k-mesh, 4 steps) to 5.2 min (32 atoms, 80 k-points, 5 steps) on 16 vCPUs (Intel Xeon), summing to 9.5 min.", "r²SCAN single point with band energies (8 atoms, 9×9×9 k-mesh, bands at 68 k-points, spin-polarised): 29 s on 16 vCPUs (Intel Xeon).", "r²SCAN single point with band energies (8 atoms, 9×9×9 k-mesh, bands at 12 k-points, spin-polarised): 35 s on 4 vCPUs (Intel Xeon).", "r²SCAN single point with density of states, 2 runs (8 atoms, 5×5×5 k-mesh, 10×10×10 k-mesh for the density of states, spin-polarised): 15 to 23 s each on 4 vCPUs (Intel Xeon).", "r²SCAN+SOC single point with density of states (8 atoms, 5×5×5 k-mesh, 10×10×10 k-mesh for the density of states): 30 s on 16 vCPUs (AMD EPYC).", "Together these used 5.4 vCPU-hours."]}}